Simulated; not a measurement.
{"formula": "BaNiPuSe3", "space_group": "Cmcm", "property": "electric field gradients and quadrupole couplings", "method": {"name": "r²SCAN+rVV10", "program": "our DFT code", "known_error": "In our tests on 74 crystals, none a known magnet or with a U, 83 quadrupole couplings lay typically 10% from the measured ones, but small ones can be far off, and in four salts with nearly degenerate d orbitals Fe's Mössbauer splittings were mostly 1.6 to 3 times too large."}, "notes": ["The gradients are for atoms at rest. Vzz is the tensor's principal value of largest size. A coupling is the size of eQVzz/h, for the isotope's tabulated quadrupole moment Q (Stone, IAEA, INDC(NDS)-0833, 2021). A site's number counts its element's sites in the structure's order.", "Spin–orbit coupling is left out, which can move the gradients at and beside Pu. In our tests it moved some heavy elements' by next to nothing, and Bi's in Bi₂Se₃ by over half.", "The gradient at Ni is less sure than the known error says. In our repeats of gradients over 0.3 × 10²¹ V/m² that passed our other checks, our DFT code's and VASP's sizes differed by over a quarter at 17 of 48 sites of Ni and 12 of 44 of Ir, against 4% of all others.", "The gradients are those of the magnetic state, whose order, uneven filling of the orbitals or slight distortion can give a site a gradient or an asymmetry that the structure's symmetry forbids. Where it makes a site's atoms differ, the largest is given. An NQR line leaves out the hyperfine field of that order, which would split it.", "The remaining notes are on the crystal's structure and ground state.", "A partly filled 5f shell has several states in r²SCAN, and a calculation can end in one that is up to 0.1 eV per atom above the lowest, with another gap and another ranking of the magnetic orders. In our tests, r²SCAN's volumes for metals with moments on plutonium ran from 6% too small to 10% too large.", "The ground state's moments on plutonium are the spins alone, without the orbital moments that spin–orbit coupling brings. The real moments on plutonium, and their order, may be quite different, and in many such metals they vanish.", "DFT can miss strong correlation in the 5f bands of plutonium, so the real states at the Fermi level may be quite different.", "Without a U, r²SCAN+rVV10 can turn an insulating sulfide or selenide with moments into a metal, as r²SCAN did GaV₄S₈ in our tests, though most such metals had no gap in HSE06 either.", "r²SCAN+rVV10 can give a metal moments that are too large, or that the real one lacks, and can choose the wrong order."], "caution": "Some of these results are doubtful; see the notes after them.", "values": {"sites": {"Ba": {"Vzz_1e21_V_per_m2": 2.66, "asymmetry": 0.71, "Vzz_axis": "along c", "isotope": "137Ba", "quadrupole_coupling_size_MHz": 15.2, "highest_NQR_line_MHz": 8.2}, "Ni": {"Vzz_1e21_V_per_m2": 2.58, "asymmetry": 0.8, "isotope": "61Ni", "quadrupole_coupling_size_MHz": 10.1, "highest_NQR_line_MHz": 5.56}, "Pu": {"Vzz_1e21_V_per_m2": null}, "Se1": {"Vzz_1e21_V_per_m2": 9.84, "asymmetry": 1.0}, "Se2": {"Vzz_1e21_V_per_m2": 9.53, "asymmetry": 0.05}}}, "structure": {"cell": {"a": 4.109, "b": 13.998, "c": 10.552}, "sites": [["Ba", "4c", 0, 0.2576, 0.25], ["Ni", "4c", 0, 0.5303, 0.25], ["Pu", "4a", 0, 0, 0], ["Se", "4c", 0, 0.935, 0.25], ["Se", "8f", 0, 0.3642, 0.5684]], "relaxed_in": "r²SCAN+rVV10", "starting_structure": "a calculated one from the Alexandria database"}, "ground_state": {"method": "r²SCAN+rVV10", "program": "our DFT code", "energy_above_hull_meV_per_atom": 17, "magnetic_order": "ferrimagnetic", "kind_of_order_is_decided_in_this_method": false}, "notes_on_the_results": {"notes": ["In 10²¹ V/m², Vzz comes out as +12.7 (asymmetry 0.56) at Pu. That isn't given as a value, since the f shell may be partly filled, and this calculation can't be relied on for which of its orbitals are filled.", "At Ni, Se1 and Se2, a coarser mesh of k-points may change the gradient by up to a quarter, or by 0.04 × 10²¹ V/m² where it is small.", "Where the asymmetry is near 1, Vzz's sign and axis say little.", "The remaining notes are on the crystal's structure and ground state.", "The magnetic order is undecided, since the lowest states are too close to rank with confidence."]}, "run_times": {"this_property": ["Our DFT code, r²SCAN+rVV10 single point with electric field gradients, 2 runs (12 atoms, spin-polarised): 1.7 min (288 k-points) and 4.6 min (648 k-points) on 16 vCPUs (Intel Xeon)."]}}